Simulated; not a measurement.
{"formula": "HfFeGa2", "space_group": "Pnma", "property": "orbital make-up of the electronic states", "method": {"name": "r²SCAN, with Löwdin's projections of the states", "program": "our DFT code", "known_error": "In our tests on 61 crystals, our DFT code and VASP agreed within 0.05 eV on a centre and 1 point on a share nine times in ten, but another choice of orbitals often changes a share by 10 to 60% of itself, and typically moves a centre by 0.1 eV, or by 0.3 for an early metal's d and 0.7 for a metal's p."}, "notes": ["Our DFT code projects the states on free atoms' orbitals, made orthogonal by Löwdin's method, and our own script averages over energy, so counts and shares are approximate.", "A shell's centre is the mean energy of the middle 80% of its filled states, over all its element's atoms, and its marks are the means around their 10% and 90% points. Its count includes its share of the bonds, so a formally empty shell has one too.", "Energies are from the Fermi level, and states are counted down to −12 eV, or −17 for Hf 5d, Ga 4s and Ga 4p. A shell may have gaps between its marks, so its centre is a mean and needn't be a level. Weight in a distant band can pull a mark far out, and the centre too.", "Densities of states are of both spins, and are converged to about 5%, except beside narrow peaks and in dips. Those at the Fermi level are averaged over about 0.1 eV, so beside a steep edge they take in its tail.", "The rest of the states lies in shells that aren't named, such as most elements' outer s, or in no orbital, as between the atoms. Most metals' empty p shells aren't projected on, so their neighbours' counts and shares take in part of that weight.", "These states are calculated without spin–orbit coupling, which would split Hf 5d.", "The remaining notes are on the crystal's structure and ground state.", "r²SCAN puts the magnetic metals Cr, Fe and Co too low in energy beside many of their compounds, so one that has been made can seem unstable, most of all where that element is among its competing phases.", "r²SCAN can give a metal moments that are too large, or that the real one lacks, and can choose the wrong order."], "caution": "The crystal's structure or ground state is in some doubt; see the notes after the results.", "values": {"filled_shells": {"Hf 5d": {"electrons_per_atom": 3.1, "centre_eV": -2.3, "lower_mark_eV": -6.3, "upper_mark_eV": -0.5}, "Fe 3d": {"electrons_per_atom": 6.8, "centre_eV": -2.36, "lower_mark_eV": -4.1, "upper_mark_eV": -0.7}, "Ga 4s": {"electrons_per_atom": 1.1, "centre_eV": -6.86, "lower_mark_eV": -10.1, "upper_mark_eV": -2.8}, "Ga 4p": {"electrons_per_atom": 2.3, "centre_eV": -3.52, "lower_mark_eV": -8.2, "upper_mark_eV": -0.9}}, "states_at_the_fermi_level_per_eV_per_atom": 0.45, "mean_states_per_eV_per_atom_in_ranges_from_the_fermi_level": {"−1.5 to 0 eV": 0.72, "−0.3 to 0 eV": 0.43, "0 to 0.3 eV": 0.48, "0 to 1.5 eV": 0.53}, "shares_at_the_fermi_level_percent": {"Fe 3d": 42, "Hf 5d": 33, "Ga 4p": 19, "Ga 4s": 3, "the rest": 4}, "states_at_the_fermi_level_per_eV_per_atom_of_its_element": {"Hf 5d": 0.58, "Fe 3d": 0.75, "Ga 4s": 0.024, "Ga 4p": 0.17}}, "structure": {"cell": {"a": 9.828, "b": 8.416, "c": 8.928}, "sites": [["Hf", "4c", 0.1798, 0.25, 0.1611], ["Hf", "8d", 0.0455, 0.5277, 0.6697], ["Fe", "4a", 0, 0, 0], ["Fe", "8d", 0.2471, 0.0017, 0.9187], ["Ga", "4c", 0.0942, 0.25, 0.8562], ["Ga", "4c", 0.1308, 0.25, 0.4834], ["Ga", "4c", 0.3816, 0.25, 0.9317], ["Ga", "4c", 0.3942, 0.25, 0.3889], ["Ga", "8d", 0.1834, 0.5831, 0.1701]], "relaxed_in": "r²SCAN", "starting_structure": "a measured one from the Crystallography Open Database"}, "ground_state": {"method": "r²SCAN", "program": "our DFT code", "energy_above_hull_meV_per_atom": 3, "magnetic_order": "antiferromagnetic"}, "notes_on_the_results": {"notes": ["Within 1.5 eV of the Fermi level the density of states, per eV and atom and averaged over about 0.1 eV, is highest (0.91) at −1.25 eV. Within 1.5 eV of the Fermi level it is lowest (0.36) at +0.40 eV.", "The remaining notes are on the crystal's structure and ground state.", "In its magnetic order, a distortion shifts atoms by up to 0.02 Å, which is averaged out in the structure that is given."]}, "run_times": {"this_property": ["Our DFT code, r²SCAN single point with density of states (96 atoms, 45 k-points, 200-point k-mesh for the density of states, spin-polarised): 43 min on 32 vCPUs (Intel Xeon)."]}}